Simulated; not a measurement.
{"formula": "YTaCo2", "space_group": "P4/mmm", "property": "electric field gradients and quadrupole couplings", "method": {"name": "r²SCAN", "program": "dft", "known_error": "In our tests on 74 crystals, none a known magnet or with a U, 83 quadrupole couplings lay typically 10% from the measured ones, but small ones can be far off, and in four salts with nearly degenerate d orbitals Fe's Mössbauer splittings were mostly 1.6 to 3 times too large."}, "notes": ["The gradients are for atoms at rest. Vzz is the tensor's principal value of largest size. A coupling is the size of eQVzz/h, for the isotope's tabulated quadrupole moment Q (Stone, IAEA, INDC(NDS)-0833, 2021).", "Spin–orbit coupling is left out, which can move the gradients at and beside Ta. In our tests it moved some heavy elements' by next to nothing, and Bi's in Bi₂Se₃ by over half.", "The gradients are those of the magnetic state, whose order, uneven filling of the orbitals or slight distortion can give a site a gradient or an asymmetry that the structure's symmetry forbids. Where it makes a site's atoms differ, the largest is given. An NQR line leaves out the hyperfine field of that order, which would split it.", "The remaining notes are on the crystal's structure and ground state.", "r²SCAN puts the magnetic metals Cr, Fe and Co too low in energy beside many of their compounds, so one that has been made can seem unstable, most of all where that element is among its competing phases.", "r²SCAN can give a metal moments that are too large, or that the real one lacks, and can choose the wrong order."], "caution": "Some of these results are doubtful; see the notes after them.", "values": {"sites": {"Y": {"Vzz_1e21_V_per_m2": -8.43, "asymmetry": 0.0}, "Ta": {"Vzz_1e21_V_per_m2": 15.1, "asymmetry": 0.0, "isotope": "181Ta", "quadrupole_coupling_size_MHz": 1156, "highest_NQR_line_MHz": 248}, "Co": {"Vzz_1e21_V_per_m2": -1.31, "asymmetry": 0.0, "Vzz_axis": "along c (towards a neighbouring Co)", "isotope": "59Co", "quadrupole_coupling_size_MHz": 13.3, "highest_NQR_line_MHz": 2.86}}}, "structure": {"cell": {"a": 3.162, "c": 6.684}, "sites": [["Y", "1a", 0, 0, 0], ["Ta", "1b", 0, 0, 0.5], ["Co", "2h", 0.5, 0.5, 0.2945]], "relaxed_in": "r²SCAN", "starting_structure": "a calculated one from the Alexandria database"}, "ground_state": {"method": "r²SCAN", "program": "dft", "energy_above_hull_meV_per_atom": 27, "magnetic_order": "antiferromagnetic"}, "notes_on_the_results": {"notes": ["By Löwdin's projections, Co's d orbitals hold 7.75 electrons, and dxy + dx²−y² − (dxz + dyz)/2 − dz² is −0.02, with z along the axis of Vzz. These counts move charge from anions to cations, so they compare only between sites with like neighbours, and to about 0.03 electron. A positive imbalance makes Vzz more positive, but uneven p orbitals, which aren't counted, often outweigh it.", "At Y and Ta, a coarser mesh of k-points may change the gradient by up to a quarter, or by 0.04 × 10²¹ V/m² where it is small."]}, "run_times": {"this_property": ["r²SCAN single point with electric field gradients, 2 runs (8 atoms, spin-polarised): 18 s (1,350 k-points) and 26 s (2,888 k-points) on 16 vCPUs (AMD EPYC).", "r²SCAN single point (8 atoms, 1,734 k-points, spin-polarised): 21 s on 16 vCPUs (AMD EPYC).", "Together these used 17 vCPU-minutes."]}}